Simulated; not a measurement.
{"formula": "Na2AgU2Se6", "space_group": "C2/m", "property": "band gap", "method": {"name": "HSE06, without phonons or spin–orbit coupling", "program": "dft", "known_error": "We have no test on such magnets, and in our tests on four magnetic dioxides of actinides HSE06 missed the measured gap by 0.3 eV on average."}, "notes": ["Whether the gap is direct is judged in the zone of the magnetic cell, which is twice as large as the crystal's primitive cell and folds its bands.", "HSE06 with spin–orbit coupling isn't set up here for magnets.", "Spin–orbit coupling, which is left out, splits a partly filled f shell, and may change this gap markedly.", "The remaining notes are on the crystal's structure and ground state.", "A partly filled 5f shell has several states in r²SCAN, and a calculation can end in one that is up to 0.1 eV per atom above the lowest, with another gap and another ranking of the magnetic orders.", "The ground state's moments on uranium are the spins alone, without the orbital moments that spin–orbit coupling brings. The real moments on uranium, and their order, may be quite different, or they may vanish.", "r²SCAN puts the filled 5f levels of uranium too high and the empty ones too low, so the real gap may be much wider than r²SCAN's.", "The ground state's band edges weren't searched for again with spin–orbit coupling, so its gap with that may be too wide. The ground state's two gaps alone don't show whether spin–orbit coupling has inverted the bands.", "r²SCAN+rVV10 can choose the wrong magnetic order, or give one to a crystal that really has none."], "caution": "The crystal's structure or ground state is in some doubt; see the notes after the results.", "structure": {"cell": {"a": 6.975, "b": 12.393, "c": 7.173, "beta": 107.87}, "sites": [["Na", "4g", 0, 0.1576, 0], ["Ag", "2c", 0, 0, 0.5], ["U", "4h", 0, 0.3359, 0.5], ["Se", "4i", 0.2716, 0, 0.27], ["Se", "8j", 0.2484, 0.1765, 0.732]], "relaxed_in": "r²SCAN+rVV10", "starting_structure": "a calculated one from the Alexandria database"}, "values": {"band_gap_eV": 0.52, "gap_type": "direct", "least_direct_gap_eV": 0.52, "band_gap_with_spin_orbit_eV": null}, "ground_state": {"method": "r²SCAN+rVV10", "program": "dft", "energy_above_hull_meV_per_atom": 23, "band_gap_eV": 0.17, "band_gap_with_spin_orbit_eV": 0.14, "magnetic_order": "antiferromagnetic", "kind_of_order_is_decided_in_this_method": false}, "notes_on_the_results": {"notes": ["The remaining notes are on the crystal's structure and ground state.", "The magnetic order is undecided, since the lowest states are too close to rank with confidence."]}, "run_times": {"this_property": ["HSE06 single point with band energies, 3 runs (22 atoms, 12 k-points, bands at 5 k-points, spin-polarised): 8.3 to 13 min each on 32 vCPUs (AMD EPYC), summing to 30 min.", "PBEsol+U single point, 2 runs (22 atoms, 9 k-points, spin-polarised): 23 to 72 s each on 4 vCPUs (AMD EPYC).", "PBEsol+U search for the lowest filling of the orbitals (22 atoms, 9 k-points, spin-polarised, light settings): 13 min on 4 vCPUs (AMD EPYC).", "Together these used 17 vCPU-hours."]}}